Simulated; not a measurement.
{"material": "amorphous SiO₂/largely crystalline HfO₂ with an oxide layer of 75% Ta and 25% Be", "family": "dipole layers between amorphous silica and largely crystalline hafnia", "design": {"dopant": "Ta", "codopant": "Be", "share": 25}, "added_cations_1e14_per_cm2": {"Be": 1.81, "Ta": 5.44}, "method": "Learned potentials made this structure. NEP89 quenched the two films, and PET-MAD relaxed them, and then, with every mass set to 25 u, melted the middle of the stack at 5000 K, held it at 3200 K for 4.5 ps, cooled it to 1400 K in 9 ps and then to 100 K, and relaxed it. r²SCAN at 500 eV (PAW, Γ point, dipole correction) then relaxed it for up to 12 steps, towards 0.12 eV/Å. Atoms tagged 0 stayed where the potentials put them, and those tagged 2 moved as one body. The undoped stacks' and crystalline oxides' values were calculated beforehand in the DFT code, with the same PAW files. A threshold shift is the vacuum step of a blank, which is the same stack with a layer of HfO₂, less this stack's.", "check_against_measurements": "This method missed its check: for six elements, differences between mean shifts were 0.32 V off, where 0.25 was allowed and predicting no change gives 0.44. That supports a large change's direction, and not its size. The other quantities are unchecked. No measured shift was compared for Be.", "limits": "There is no silicon channel, gate metal or fixed charge, and the layer was put at the interface by hand. The potentials have no explicit long-range electrostatics. PET-MAD's energies favour large dipoles more than r²SCAN's do, so it probably exaggerates differences between layers. The slab's free faces can set its gap. The melt's height is fixed by an assumed volume for each oxide, which the added thickness mostly repeats.", "note": "This is one small glass. Its step scatters from glass to glass by 0.6 to 1.2 V, depending on the layer, so only the mean of many is a prediction. A state's shares are as the DFT code divides it among the atoms, and another division would give other shares.", "zero_of_the_shifts": "The blank only adds HfO₂ to HfO₂, which should shift nothing, yet its vacuum step lies 0.26 ± 0.05 V from that of the stack with no layer, for an unknown cause. So the zero of these shifts is unsure by about that much, and those from the blank were mostly more negative than the measured ones. This layer's mean shift is negative from the blank and positive from the stack with no layer, so the calculation doesn't show which way it moves a threshold.", "threshold_shift_of_all_cells_V": {"mean": -0.051, "standard_error": 0.069, "cells": 128, "mean_from_the_stack_with_no_layer": 0.214}, "r2SCAN": {"vacuum_step_hafnia_less_silica_eV": 0.022, "slab_gap_eV": 3.7, "highest_filled_state_shares": {"Si": 0.0, "O": 0.94, "Hf": 0.06, "Ta": 0.0, "Be": 0.0}, "lowest_empty_state_shares": {"Si": 0.01, "O": 0.38, "Hf": 0.14, "Ta": 0.47, "Be": 0.0}, "threshold_shift_V": -0.418, "largest_force_left_eV_per_angstrom": 0.08, "dopants": {"Be": {"effective_coordination_number": 2.93, "oxygen_bond_angstrom": 1.551, "share_of_its_oxygens_on_Si": 0.5, "share_of_its_oxygens_on_Hf": 0.5}, "Ta": {"effective_coordination_number": 4.92, "oxygen_bond_angstrom": 1.923, "share_of_its_oxygens_on_Si": 0.32, "share_of_its_oxygens_on_Hf": 0.48}}, "Si_O_Si_bridges": 42, "oxygens_on_one_Si": 12, "O_O_bonds": 0}, "structure_from_the_learned_potentials": {"cell_angstrom": [10.5, 10.5, 30.0], "elements": "Si O O Si Si Si Si O O Si Si O Si O O O O O O Si O O Si O O O O Si O Si O Si O O O O O O Si O O O Si O Si O Si Si O Si O Si Si O O Si O O O O O O O Si O Si O O O O O O O O O O Hf O O O O O O Hf Hf O Hf Hf Hf Hf O Hf O O Hf Hf Hf O O O O O O Hf Hf O O O O O O O Hf O O Hf O O O O O Hf O Hf O O O O O O O Hf O Hf O Hf Hf O O O Hf O Hf Hf O O O Ta Ta O O O O Ta O O O Be O O O O O O Ta O Ta Ta Be", "tags": "1110011111001010100011011001101010001010101110000111001010011011011101011112112112111111121112112111212211211121221112212111221212211211211122111111111111111111111111111", "positions_angstrom": [[0.85, 0.902, 13.319], [4.828, 5.143, 10.045], [2.567, 8.723, 11.367], [3.596, 3.694, 6.528], [5.059, 10.08, 8.348], [7.743, 4.435, 11.938], [0.659, 7.219, 14.466], [0.027, 10.418, 12.317], [9.013, 5.109, 12.666], [1.343, 7.656, 11.368], [6.963, 6.134, 8.115], [6.933, 4.547, 8.406], [9.834, 9.767, 11.009], [4.485, 0.013, 5.138], [3.845, 4.732, 15.646], [4.47, 0.942, 7.652], [1.813, 1.774, 12.327], [0.477, 1.61, 7.795], [4.698, 9.013, 7.2], [1.615, 8.083, 6.987], [1.751, 6.299, 10.554], [10.158, 5.709, 9.276], [4.222, 6.594, 6.481], [8.082, 3.763, 10.534], [6.613, 5.648, 11.906], [10.227, 4.294, 7.137], [6.672, 10.283, 8.515], [4.156, 8.875, 11.143], [2.387, 4.117, 13.386], [5.058, 1.201, 6.135], [7.163, 7.962, 13.423], [3.952, 9.093, 5.736], [9.99, 0.095, 9.631], [4.401, 7.62, 5.2], [2.312, 8.982, 5.778], [0.42, 6.954, 6.915], [7.339, 5.52, 14.736], [8.428, 6.353, 7.413], [4.382, 3.652, 9.664], [5.656, 6.439, 7.223], [0.035, 8.332, 10.705], [4.059, 3.789, 8.076], [2.116, 3.309, 11.969], [0.796, 4.082, 11.4], [7.184, 3.241, 9.283], [4.502, 2.638, 5.684], [7.608, 0.792, 7.616], [0.862, 3.185, 7.612], [8.03, 2.126, 8.487], [5.761, 6.274, 10.637], [3.347, 0.382, 17.486], [0.887, 4.98, 10.055], [9.959, 5.845, 7.654], [2.048, 3.235, 6.512], [8.251, 9.603, 11.388], [10.395, 0.1, 8.049], [6.827, 6.866, 9.557], [1.39, 3.783, 9.039], [3.802, 5.15, 5.88], [4.41, 9.72, 9.775], [3.3, 3.264, 10.82], [8.996, 0.065, 7.187], [9.055, 3.814, 15.146], [3.386, 3.582, 14.564], [0.916, 9.347, 7.788], [8.896, 5.171, 14.275], [5.721, 2.714, 9.781], [4.742, 7.394, 11.029], [6.688, 1.162, 6.3], [7.248, 3.306, 12.951], [2.917, 7.122, 7.396], [4.953, 6.698, 13.966], [8.524, 4.784, 17.897], [1.538, 3.502, 20.285], [1.842, 0.054, 14.32], [6.784, 0.246, 24.862], [6.87, 0.611, 16.314], [1.996, 5.222, 17.757], [8.714, 6.022, 23.222], [9.654, 2.688, 19.615], [2.833, 2.293, 15.379], [9.978, 3.982, 22.481], [8.726, 10.388, 16.636], [7.778, 3.457, 19.333], [1.696, 6.836, 19.092], [6.028, 0.577, 18.185], [1.265, 3.379, 18.277], [1.955, 9.99, 19.123], [0.196, 2.313, 21.406], [5.312, 5.822, 23.732], [0.104, 5.737, 19.913], [5.63, 2.339, 21.998], [4.994, 9.403, 12.408], [3.625, 9.414, 23.69], [4.448, 1.587, 18.976], [10.322, 5.917, 21.915], [7.651, 7.6, 22.516], [3.713, 5.79, 19.581], [7.958, 8.67, 18.642], [5.351, 8.741, 18.956], [6.696, 4.824, 24.706], [0.216, 9.766, 17.928], [0.416, 7.523, 22.986], [5.544, 9.865, 23.672], [9.731, 1.075, 18.141], [6.579, 8.538, 21.072], [7.458, 2.689, 22.772], [3.649, 0.322, 20.355], [9.111, 7.546, 21.012], [4.24, 2.892, 20.571], [2.036, 2.486, 22.607], [1.236, 1.375, 18.579], [2.788, 0.557, 22.434], [6.11, 7.893, 23.842], [10.391, 1.811, 14.191], [6.97, 10.176, 19.944], [1.033, 8.485, 20.263], [6.43, 0.278, 22.055], [4.67, 4.109, 22.709], [6.048, 6.203, 21.901], [3.558, 6.554, 24.234], [2.911, 4.042, 21.669], [10.371, 7.217, 17.963], [7.388, 4.025, 16.407], [8.593, 9.28, 23.133], [9.937, 0.814, 22.577], [8.862, 0.198, 19.914], [8.949, 2.41, 24.811], [4.599, 3.071, 13.599], [1.885, 5.648, 22.2], [4.505, 1.3, 23.258], [5.146, 7.19, 20.364], [3.605, 8.902, 15.389], [8.226, 0.938, 23.693], [6.202, 9.203, 16.241], [10.315, 9.356, 21.766], [8.351, 4.065, 23.907], [0.064, 8.498, 15.29], [1.142, 0.53, 20.879], [3.559, 7.825, 21.352], [2.508, 7.681, 22.99], [1.503, 9.612, 22.738], [4.108, 4.854, 17.782], [8.723, 6.473, 19.175], [7.315, 0.302, 14.164], [10.045, 6.122, 14.791], [0.047, 2.627, 16.843], [6.1, 1.953, 13.544], [3.257, 0.365, 15.575], [6.609, 2.47, 15.447], [6.198, 0.985, 12.007], [0.928, 7.393, 12.908], [5.928, 3.909, 17.921], [6.894, 9.642, 12.704], [2.027, 6.671, 15.109], [2.583, 8.298, 18.199], [8.004, 2.226, 17.515], [10.129, 2.687, 15.359], [4.891, 6.69, 16.92], [3.304, 3.023, 18.067], [6.577, 6.44, 18.953], [6.5, 1.987, 20.125], [8.166, 4.958, 20.49], [8.088, 7.311, 16.682], [9.55, 8.566, 16.888], [4.95, 0.725, 14.933], [6.393, 7.931, 17.579], [3.84, 7.084, 15.329], [6.509, 6.606, 13.782]]}, "structure_after_r2SCAN": {"cell_angstrom": [10.5, 10.5, 30.0], "elements": "Si O O Si Si Si Si O O Si Si O Si O O O O O O Si O O Si O O O O Si O Si O Si O O O O O O Si O O O Si O Si O Si Si O Si O Si Si O O Si O O O O O O O Si O Si O O O O O O O O O O Hf O O O O O O Hf Hf O Hf Hf Hf Hf O Hf O O Hf Hf Hf O O O O O O Hf Hf O O O O O O O Hf O O Hf O O O O O Hf O Hf O O O O O O O Hf O Hf O Hf Hf O O O Hf O Hf Hf O O O Ta Ta O O O O Ta O O O Be O O O O O O Ta O Ta Ta Be", "tags": "1110011111001010100011011001101010001010101110000111001010011011011101011112112112111111121112112111212211211121221112212111221212211211211122111111111111111111111111111", "positions_angstrom": [[1.004, 0.878, 13.316], [4.866, 5.172, 10.03], [2.655, 8.722, 11.372], [3.596, 3.694, 6.528], [5.059, 10.08, 8.348], [7.862, 4.455, 11.916], [0.837, 7.216, 14.439], [0.159, 10.411, 12.305], [9.133, 5.162, 12.616], [1.439, 7.654, 11.339], [6.963, 6.134, 8.115], [6.933, 4.547, 8.406], [9.944, 9.768, 11.01], [4.485, 0.013, 5.138], [4.033, 4.727, 15.617], [4.47, 0.942, 7.652], [1.901, 1.796, 12.304], [0.477, 1.61, 7.795], [4.698, 9.013, 7.2], [1.615, 8.083, 6.987], [1.828, 6.307, 10.496], [10.188, 5.719, 9.275], [4.222, 6.594, 6.481], [8.16, 3.778, 10.5], [6.699, 5.623, 11.875], [10.227, 4.294, 7.137], [6.672, 10.283, 8.515], [4.24, 8.884, 11.162], [2.529, 4.126, 13.371], [5.058, 1.201, 6.135], [7.302, 7.966, 13.39], [3.952, 9.093, 5.736], [10.041, 0.11, 9.636], [4.401, 7.62, 5.2], [2.312, 8.982, 5.778], [0.42, 6.954, 6.915], [7.525, 5.529, 14.718], [8.428, 6.353, 7.413], [4.422, 3.678, 9.656], [5.656, 6.439, 7.223], [0.137, 8.339, 10.676], [4.059, 3.789, 8.076], [2.185, 3.335, 11.968], [0.865, 4.124, 11.415], [7.213, 3.251, 9.29], [4.502, 2.638, 5.684], [7.608, 0.792, 7.616], [0.862, 3.185, 7.612], [8.03, 2.126, 8.487], [5.822, 6.272, 10.647], [3.57, 0.375, 17.457], [0.93, 4.995, 10.049], [9.959, 5.845, 7.654], [2.048, 3.235, 6.512], [8.365, 9.592, 11.373], [10.395, 0.1, 8.049], [6.859, 6.881, 9.545], [1.39, 3.783, 9.039], [3.802, 5.15, 5.88], [4.441, 9.711, 9.776], [3.34, 3.297, 10.798], [8.996, 0.065, 7.187], [9.271, 3.818, 15.092], [3.548, 3.594, 14.536], [0.916, 9.347, 7.788], [9.073, 5.178, 14.234], [5.752, 2.731, 9.791], [4.829, 7.403, 11.072], [6.688, 1.162, 6.3], [7.437, 3.31, 12.939], [2.917, 7.122, 7.396], [5.129, 6.712, 13.964], [8.767, 4.754, 17.89], [1.791, 3.458, 20.269], [2.049, 0.032, 14.254], [7.047, 0.18, 24.832], [7.109, 0.599, 16.301], [2.247, 5.212, 17.733], [8.977, 5.956, 23.192], [9.893, 2.651, 19.603], [2.981, 2.3, 15.332], [10.241, 3.916, 22.451], [8.96, 10.38, 16.618], [8.03, 3.429, 19.328], [1.978, 6.816, 19.093], [6.273, 0.562, 18.149], [1.503, 3.382, 18.268], [2.201, 9.973, 19.082], [0.454, 2.246, 21.384], [5.575, 5.756, 23.702], [0.377, 5.697, 19.871], [5.883, 2.293, 21.981], [5.095, 9.443, 12.401], [3.888, 9.348, 23.66], [4.696, 1.578, 18.944], [10.579, 5.848, 21.886], [7.914, 7.534, 22.486], [3.985, 5.778, 19.526], [8.21, 8.647, 18.61], [5.614, 8.722, 18.939], [6.96, 4.758, 24.676], [0.445, 9.749, 17.921], [0.68, 7.457, 22.956], [5.807, 9.799, 23.642], [9.975, 1.067, 18.108], [6.857, 8.485, 21.043], [7.721, 2.623, 22.742], [3.917, 0.285, 20.314], [9.378, 7.492, 20.984], [4.491, 2.851, 20.546], [2.299, 2.42, 22.577], [1.466, 1.361, 18.548], [3.052, 0.491, 22.405], [6.373, 7.827, 23.812], [10.552, 1.753, 14.229], [7.217, 10.148, 19.93], [1.302, 8.458, 20.228], [6.693, 0.212, 22.025], [4.933, 4.043, 22.679], [6.305, 6.143, 21.867], [3.821, 6.488, 24.204], [3.162, 3.971, 21.662], [10.618, 7.204, 17.949], [7.626, 4.004, 16.406], [8.856, 9.214, 23.103], [10.2, 0.748, 22.547], [9.098, 0.18, 19.888], [9.212, 2.344, 24.782], [4.776, 3.097, 13.582], [2.148, 5.582, 22.17], [4.768, 1.234, 23.228], [5.428, 7.145, 20.342], [3.807, 8.923, 15.366], [8.489, 0.872, 23.663], [6.448, 9.189, 16.21], [10.577, 9.288, 21.753], [8.614, 3.999, 23.877], [0.255, 8.496, 15.264], [1.422, 0.49, 20.85], [3.807, 7.753, 21.306], [2.771, 7.615, 22.96], [1.766, 9.546, 22.708], [4.341, 4.829, 17.74], [8.986, 6.444, 19.136], [7.481, 0.29, 14.131], [10.23, 6.112, 14.758], [0.27, 2.65, 16.833], [6.271, 1.972, 13.545], [3.442, 0.38, 15.55], [6.848, 2.46, 15.422], [6.344, 0.999, 12.003], [1.035, 7.364, 12.868], [6.156, 3.872, 17.884], [7.015, 9.648, 12.689], [2.219, 6.686, 15.059], [2.81, 8.27, 18.133], [8.245, 2.219, 17.484], [10.342, 2.698, 15.356], [5.113, 6.69, 16.893], [3.54, 3.009, 18.05], [6.83, 6.406, 18.92], [6.748, 1.947, 20.103], [8.432, 4.928, 20.474], [8.328, 7.272, 16.675], [9.776, 8.549, 16.893], [5.132, 0.76, 14.93], [6.63, 7.916, 17.551], [4.027, 7.104, 15.33], [6.676, 6.622, 13.814]]}, "run_times": ["melt and quench of 2 cells with the learned potential PET-MAD, 64 runs (169 atoms): 2,091 to 5,476 s each on 4 vCPUs (AMD EPYC, Intel Xeon).", "r²SCAN relaxation, 128 runs (169 atoms): 141 to 1,250 s each on 16 vCPUs (AMD EPYC, Intel Xeon).", "HSE06 single point, 4 runs (169 atoms): 439 to 1,078 s each on 16 vCPUs (AMD EPYC, Intel Xeon)."]}